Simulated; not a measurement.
{"series": "Crystals of Hf2 with 2 ligands bound by 1 N and 1 O to 2 metal atoms, 5 ligands bound by 1 O, 1 ligand bound by 1 O to 2 metal atoms", "what_changes": "the ligands, or the crystal's form", "about": "These values are gathered from the members' own records, and the series may have further members that aren't given here. A pair of members is compared in the methods that have both. The methods disagree on it if two put it in opposite orders, each by more than any stated margin, and it's otherwise too close to tell if one is within that margin. Signs are counted likewise. A percentage is null where the mean size is within the margin. Agreement between methods doesn't show that they're right.", "quantities": [{"quantity": "the static energy of sublimation, in kJ/mol", "methods_and_checks": ["Plane-wave PAW DFT in VASP 6.6.1, at 520 eV, without spin–orbit coupling. rev-vdW-DF2 relaxed the crystal, with its cell and in its starting symmetry unless a mode at Γ proved clearly unstable, and the free molecule. r²SCAN-D4, r²SCAN+rVV10 and, in all but the dearest crystals, PBE0-D4 are single points on those structures. The compound is taken to stay this crystal and to evaporate whole: melting, other crystal forms, the loss of a ligand and decomposition weren't calculated, so a value doesn't show that it can be sublimed. In a check against measurements, rev-vdW-DF2 met our marks for enthalpies and temperatures, but missed our mark for changes between like compounds. They're mostly halides, carbonyls, cyclopentadienyls and β-diketonates, with no amide or alkoxide. Some vibrations, single points and gases' shapes were redone after its first scores. On 69 measured crystals the enthalpy's mean error was 13% in rev-vdW-DF2, 13% in r²SCAN-D4, 19% in r²SCAN+rVV10 and 11% in PBE0-D4, with biases of +8%, +3%, +17% and +3%. Part of that is the measurements', as two of one compound differ by 13% on average, in the 39 that have several. In rev-vdW-DF2 the change between 92 like pairs was off by 14 kJ/mol (81% of its mean size), with the right sign in 40 of the 53 changes of 10 kJ/mol or more. On 29, the kelvins at which a measured pressure is reached were off by 8%, 12%, 8% and 12%, in that order of methods, and the pressures by a mean 1.0, 1.6, 1.0 and 1.7 powers of ten. For the 16 metal-organics, hypothetical packings included, log10 of the calculated pressure over the measured one averaged +1.2, +1.9, +0.1 and +2.4, and 9 M(acac)3's entropies of sublimation were 12 to 20% too high, which r²SCAN+rVV10's high enthalpies offset. Hypothetical packings were off by 24% in 25 enthalpies and 15% in 6 temperatures, in rev-vdW-DF2. The worst temperature, ZrBr4's, was off by -44%."], "members": [{"member": "Hf2(dmap)2(OiPr)6 (dmap is CN(C)CC(C)[O-]; OiPr is CC(C)[O-]) in P-1, hypothetical, packed as its analogue in COD 7027342", "rev-vdW-DF2": 164.0, "r²SCAN-D4": 139.8, "r²SCAN+rVV10": 171.8, "PBE0-D4": 128.8}, {"member": "Hf2(C7H17N2O)2(OiPr)6 (C7H17N2O is CN(C)CC([O-])CN(C)C; OiPr is CC(C)[O-]) in C2/c, hypothetical, packed as its analogue in COD 7027343", "rev-vdW-DF2": 185.1, "r²SCAN-D4": 158.8, "r²SCAN+rVV10": 195.5}], "agreement": {"margin": 2.0, "all methods": {"on_each_member's_sign": {"agree": 2, "disagree": 0}, "on_each_pair's_order": {"agree": 1, "disagree": 0}}, "r²SCAN-D4 against rev-vdW-DF2": {"on_each_member's_sign": {"agree": 2, "disagree": 0}, "on_each_pair's_order": {"agree": 1, "disagree": 0}, "mean_difference": -25.2, "mean_absolute_difference_as_percent_of_the_mean_size": 14.5, "mean_absolute_difference_in_changes_between_members_as_percent_of_their_mean_size": 10.0}, "r²SCAN+rVV10 against rev-vdW-DF2": {"on_each_member's_sign": {"agree": 2, "disagree": 0}, "on_each_pair's_order": {"agree": 1, "disagree": 0}, "mean_difference": 9.1, "mean_absolute_difference_as_percent_of_the_mean_size": 5.2, "mean_absolute_difference_in_changes_between_members_as_percent_of_their_mean_size": 12.3}}}]}